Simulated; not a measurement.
{"formula": "CrF3", "space_group": "R-3c", "property": "lattice thermal conductivity", "of": {"temperature_K": 600}, "method": {"name": "the phonons' Boltzmann equation with three-phonon, four-phonon and isotope scattering but none by spins, and wave-like tunnelling between branches, on forces from r²SCAN+U", "program": "The DFT code, phono3py 4.13 and FourPhonon 1.3, with our own scripts for the force constants", "known_error": "In our test of r²SCAN near 300 K on 44 crystals that are bonded in three dimensions, it lay typically 13% above single crystals' measured values and 50% above polycrystals', and one in ten was off by a factor of 2. None of those was a metal or a magnet, or held hydrogen."}, "notes": ["The conductivity is a mean over directions, for the perfect lattice as it is at 0 K, whether or not that survives to this temperature.", "The force constants were fitted to the forces in 108 randomly displaced supercells, with Born charges found by perturbation theory with PBEsol+U, on the crystal as relaxed in that, with a U of 2.8 eV on Cr.", "The forces are those of the antiferromagnetic state that was calculated, at 0 K. Heat that the spins carry is left out, and so is their scattering of phonons. That scattering would lower the lattice's part, above all where the spins are disordered. In our test at 300 K, MnF₂, MnO and MnTe, and NiO and Fe₂O₃ with a U, came out at 0.7 to 1.4 times their measured conductivities, but Cr₂O₃ at 3.4 times.", "The strongest bonds set the cubic forces' share, which says little of a loosely held atom.", "The carriers' medians are weighted by the heat that each mode carries, and that of the free path needn't be the product of the other two. These medians follow whichever modes still carry the heat, so more scattering can raise them.", "Branches are counted from the lowest at each wavevector.", "The phonons' mesh has 1,089 wavevectors, and a listed mode's share of the heat is that of all its equivalent wavevectors together. The modes nearest Γ also stand for the longer waves that the mesh misses, so their shares, and those of the lowest frequencies, depend on the mesh.", "Tunnelling between branches is in the conductivity, and is left out of the shares of the heat and of the medians.", "The grains' walls are taken to scatter every phonon. The values by axis within one grain have the bulk crystal's tunnelling.", "The heat capacity and the diffusivity too are the vibrations' alone.", "Wavevectors q are in the reciprocal axes of the conventional cell.", "The remaining notes are on the crystal's structure and ground state.", "In our tests on five chlorides and bromides, the gap in r²SCAN with a U was up to 1.5 eV too narrow. We have tested no fluoride, whose gap may be several eV too narrow.", "r²SCAN+U can choose the wrong magnetic order, or give one to a crystal that really has none."], "caution": "The crystal's structure or ground state is in some doubt; see the notes after the results.", "values": {"conductivity_W_per_m_K": 9.0, "conductivity_by_axis_W_per_m_K": {"a": 7.5, "b": 7.5, "c": 12}, "isotopically_pure_conductivity_W_per_m_K": 9.0, "conductivity_in_100_nm_grains_W_per_m_K": 7.2, "conductivity_by_axis_within_one_100_nm_grain_W_per_m_K": {"a": 6.1, "b": 6.1, "c": 9.5}, "frequency_below_which_heat_is_carried_in_100_nm_grains_cm-1": {"50%": 111, "90%": 371}, "percent_of_heat_by_the_lowest_three_branches_in_100_nm_grains": 67, "lattice_thermal_diffusivity_mm2_per_s": 2.7, "isochoric_heat_capacity_MJ_per_m3_K": 3.35, "heat_carriers": {"median_free_path_nm": 14, "median_speed_km_per_s": 3.7, "median_lifetime_ps": 3.5, "percent_of_heat_capacity_that_carries_half_the_heat": 2.5}, "frequency_below_which_heat_is_carried_cm-1": {"50%": 95, "90%": 350}, "percent_of_heat_by_frequency_cm-1": {"0 to 50": 21, "50 to 100": 32, "100 to 150": 20, "150 to 200": 5, "200 to 250": 6, "250 to 300": 2, "300 to 350": 4, "350 to 400": 4, "400 to 450": 4, "over 450": 2}, "percent_of_heat_by_branch": {"1": 33, "2": 27, "3": 14, "4": 1, "5": 2, "6": 2, "7 to 24": 22}, "modes_that_carry_the_most_heat": [{"branch": 1, "at": "q = (1/11, 0, 0)", "equivalent_wavevectors": 6, "frequency_cm-1": 25, "speed_km_per_s": 4.7, "lifetime_ps": 33, "percent_of_heat": 3.4}, {"branch": 2, "at": "q = (1/11, 0, 0)", "equivalent_wavevectors": 6, "frequency_cm-1": 26, "speed_km_per_s": 4.4, "lifetime_ps": 36, "percent_of_heat": 3.4}, {"branch": 2, "at": "q = (0, 1/11, 1/3)", "equivalent_wavevectors": 6, "frequency_cm-1": 36, "speed_km_per_s": 4.2, "lifetime_ps": 32, "percent_of_heat": 2.8}, {"branch": 3, "at": "q = (1/11, 0, 0)", "equivalent_wavevectors": 6, "frequency_cm-1": 39, "speed_km_per_s": 6.5, "lifetime_ps": 13, "percent_of_heat": 2.6}, {"branch": 2, "at": "q = (1/11, 1/11, 1/3)", "equivalent_wavevectors": 12, "frequency_cm-1": 52, "speed_km_per_s": 5.0, "lifetime_ps": 11, "percent_of_heat": 2.1}, {"branch": 1, "at": "q = (1/11, 1/11, 1/3)", "equivalent_wavevectors": 12, "frequency_cm-1": 43, "speed_km_per_s": 3.8, "lifetime_ps": 17, "percent_of_heat": 1.8}, {"branch": 1, "at": "q = (0, 1/11, 1/3)", "equivalent_wavevectors": 6, "frequency_cm-1": 32, "speed_km_per_s": 3.4, "lifetime_ps": 27, "percent_of_heat": 1.5}, {"branch": 1, "at": "q = (1/11, 0, 1/3)", "equivalent_wavevectors": 6, "frequency_cm-1": 29, "speed_km_per_s": 2.7, "lifetime_ps": 38, "percent_of_heat": 1.3}], "heat_capacity_weighted_anharmonic_linewidth_percent_of_frequency": 2.8, "cubic_forces_at_classical_thermal_displacements_percent_of_harmonic": 24, "four_phonon_percent_of_heat_carrying_phonons_scattering": 12, "tunnelling_percent_of_conductivity": 7}, "structure": {"cell": {"a": 4.916, "c": 13.296}, "sites": [["Cr", "6b", 0, 0, 0], ["F", "18e", 0.3685, 0, 0.25]], "relaxed_in": "r²SCAN+U (U = 1 eV on Cr)", "starting_structure": "a measured one from the Crystallography Open Database"}, "ground_state": {"method": "r²SCAN+U", "program": "dft", "energy_above_hull_meV_per_atom": 0, "magnetic_order": "antiferromagnetic"}, "notes_on_the_results": {"notes": ["The conductivity would be 14% higher without four-phonon scattering, and 2% lower in the relaxation-time approximation.", "Our own correction for the longest sound waves, which phono3py's mesh samples poorly, gives 8% of the conductivity.", "Tunnelling isn't calculated again for the mean values without four-phonon scattering, with one isotope of each element and in grains, but is held at 0.66 W/(m K).", "By the fitted force constants, the lowest optical mode at Γ is 160 cm⁻¹, with 100% of its kinetic energy on F; and the lowest mode of the waves that double the cell, at q = (0, 1/2, 1), is 103 cm⁻¹, with 54% of its kinetic energy on Cr and 46% on F.", "A separate calculation of its harmonic spectrum, by frozen waves, found no imaginary mode at its own wavevectors.", "The remaining notes are on the crystal's structure and ground state.", "In rougher runs, whose k-points may differ, another magnetic order has nearly the lowest one's energy, and a gap in r²SCAN+U that is about 0.5 eV narrower."]}, "run_times": {"this_property": ["Drawing of randomly displaced supercells: 1 s on 4 vCPUs (AMD EPYC).", "r²SCAN+U single point, 84 runs (spin-polarised): from 8 s (32 atoms, 12 k-points) to 22 s (40 atoms, 12 k-points) on 16 vCPUs (AMD EPYC), summing to 18 min.", "r²SCAN+U single point, 28 runs (spin-polarised): from 12 s to 45 s (both of those: 24 atoms, 9 k-points) on 4 vCPUs, summing to 8.4 min.", "PBEsol+U single point, 2 runs (8 atoms, spin-polarised): 6 s (100 k-points) and 13 s (432 k-points) on 4 vCPUs (AMD EPYC).", "PBEsol+U relaxation (8 atoms, 100 k-points, spin-polarised, 5 steps): 9 s on 4 vCPUs (AMD EPYC).", "PBEsol+U single point with band energies, 2 runs (8 atoms, 432 k-points, spin-polarised): 11 s (bands at 68 k-points) and 22 s (bands at 146 k-points) on 4 vCPUs (AMD EPYC).", "PBEsol+U DFPT permittivity and Born charges with their ground state (8 atoms, 100 k-points, spin-polarised): 37 s on 16 vCPUs (AMD EPYC).", "phono3py and FourPhonon, phonon Boltzmann transport with three-phonon scattering and randomly sampled four-phonon processes, after a fit of force constants to given forces (8 atoms, 1,089 three-phonon q-points): 2.4 min on 16 vCPUs (Intel Xeon).", "Together these used 6.2 vCPU-hours."]}}